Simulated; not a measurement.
{"formula": "FrTlS4", "space_group": "P1", "property": "spin–orbit splittings at the band edges", "method": {"name": "r²SCAN with spin–orbit coupling", "program": "dft", "known_error": "In our tests on 11 semiconductors with no atom heavier than tellurium, r²SCAN's split-off energies were typically 5% under the measured ones (in Carrier and Wei, arXiv:cond-mat/0403409), while its gaps are usually too narrow, and its spin splittings have had only one test against measurement (Sakano et al., arXiv:1205.3005)."}, "notes": ["The bands, and so the gap, were made self-consistent with spin–orbit coupling, with no atom moved.", "Coordinates of k are in the reciprocal axes of the conventional cell.", "The remaining notes are on the crystal's structure and ground state.", "Nearly all the compounds of Fr from which the hull is built are copies of like elements' compounds, so a missing competing phase is likelier than usual.", "The gap in r²SCAN+rVV10 is typically 20 to 30% too narrow, by our tests.", "With spin–orbit coupling a gap in r²SCAN+rVV10 is usually too narrow, so it needn't be nearer the real one than the gap without."], "caution": "The crystal's structure or ground state is in some doubt; see the notes after the results.", "structure": {"cell": {"a": 5.028, "b": 5.548, "c": 6.681, "alpha": 82.13, "beta": 91.33, "gamma": 84.76}, "sites": [["Fr", "1a", 0, 0, 0], ["Tl", "1a", 0.0517, 0.3984, 0.4224], ["S", "1a", 0.4617, 0.4562, 0.8113], ["S", "1a", 0.4367, 0.7777, 0.6071], ["S", "1a", 0.5237, 0.5105, 0.1078], ["S", "1a", 0.8092, 0.8632, 0.5229]], "relaxed_in": "r²SCAN+rVV10", "starting_structure": "a guess, made by putting other elements into another crystal's structure, with its cell estimated from like compounds, by learned potentials and a fit to DFT's volumes"}, "values": {"r²SCAN_gap_without_the_coupling_eV": 1.63, "r²SCAN_gap_with_the_coupling_eV": 1.45, "valence_top_at": "near k = (0.32, 0.47, −0.32)", "conduction_bottom_at": "near k = (0.45, 0.13, 0.39)", "valence_spin_splitting_meV": 43, "conduction_spin_splitting_meV": 230}, "ground_state": {"method": "r²SCAN+rVV10", "program": "dft", "energy_above_hull_meV_per_atom": 37, "magnetic_order": "none"}, "notes_on_the_results": {"notes": ["Without the coupling, neither edge is a threefold level that lies clear of the other bands, so no split-off energy is given.", "Spins at the valence edge: the band's two branches lie 43 meV apart, with their spins along [1 0 3]. The edge is a valley away from the k-points at which time reversal makes them meet, so it has no linear coefficient. Of such points the band comes nearest to the edge at the zone-boundary point k = (0.5, 0, −0.5), 38 meV lower, near which its branches part by 2αk, with α of 0.17 eV Å roughly along [1 0 0], 0.12 roughly along [0 2 −3], and next to nothing at right angles to both.", "Spins at the conduction edge: the band's two branches lie 229 meV apart, with their spins roughly along [1 3 −3]. The edge is a valley away from the k-points at which time reversal makes them meet, so it has no linear coefficient. Of such points the band comes nearest to the edge at the zone-boundary point k = (0.5, 0, −0.5), 183 meV higher, near which its branches part by 2αk, with α of 1.02 eV Å roughly along [1 −2 2], 0.62 roughly along [3 0 −1], and 0.12 at right angles to both.", "The remaining notes are on the crystal's structure and ground state.", "The crystal's relaxation moved far from the starting structure."]}, "run_times": {"this_property": ["r²SCAN single point, 2 runs (6 atoms): 12 s (48 k-points) and 30 s (224 k-points) on 4 vCPUs (Intel Xeon).", "r²SCAN single point with band energies (6 atoms, 48 k-points, bands at 190 k-points): 15 s on 16 vCPUs (Intel Xeon).", "r²SCAN single point with band energies, 2 runs (6 atoms, 48 k-points): 27 s (bands at 75 k-points) and 28 s (bands at 83 k-points) on 4 vCPUs (Intel Xeon).", "r²SCAN+SOC single point with band energies (6 atoms, 48 k-points, with a search for the band edges over many further k-points): 3.2 min on 16 vCPUs (Intel Xeon).", "Together these used 62 vCPU-minutes."]}}